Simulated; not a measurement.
{"formula": "Pd6ZnSb2", "space_group": "P-62m", "property": "electric field gradients and quadrupole couplings", "method": {"name": "r²SCAN", "program": "our DFT code", "known_error": "In our tests on 74 crystals, 83 quadrupole couplings of various elements lay typically 10% from the measured ones, and within 25% four times in five, though small ones can be far off."}, "notes": ["The gradients are for atoms at rest. Vzz is the tensor's principal value of largest size. A coupling is the size of eQVzz/h, for the isotope's tabulated quadrupole moment Q (Stone, IAEA, INDC(NDS)-0833, 2021). A site's number counts its element's sites in the structure's order.", "Spin–orbit coupling is left out, which can move the gradients at and beside Sb. In our tests it moved some heavy elements' by next to nothing, and Bi's in Bi₂Se₃ by over half."], "caution": "Some of these results are doubtful; see the notes after them.", "values": {"sites": {"Pd1": {"Vzz_1e21_V_per_m2": -5.13, "asymmetry": 0.21, "isotope": "105Pd", "quadrupole_coupling_size_MHz": 81.8, "highest_NQR_line_MHz": 24.3}, "Pd2": {"Vzz_1e21_V_per_m2": -3.06, "asymmetry": 0.18, "isotope": "105Pd", "quadrupole_coupling_size_MHz": 48.8, "highest_NQR_line_MHz": 14.6}, "Zn": {"Vzz_1e21_V_per_m2": 0.17, "asymmetry": 0.0, "isotope": "67Zn", "quadrupole_coupling_size_MHz": 0.5, "highest_NQR_line_MHz": 0.15}, "Sb": {"Vzz_1e21_V_per_m2": 14.8, "asymmetry": 0.0, "Vzz_axis": "along c", "isotope": "121Sb", "quadrupole_coupling_size_MHz": 194, "highest_NQR_line_MHz": 58.3}}}, "structure": {"cell": {"a": 7.036, "c": 3.449}, "sites": [["Pd", "3f", 0.3824, 0, 0], ["Pd", "3g", 0.7352, 0, 0.5], ["Zn", "1a", 0, 0, 0], ["Sb", "2d", "1/3", "2/3", 0.5]], "relaxed_in": "r²SCAN", "starting_structure": "a calculated one from the Alexandria database"}, "ground_state": {"method": "r²SCAN", "program": "our DFT code", "energy_above_hull_meV_per_atom": 25, "magnetic_order": "none"}, "notes_on_the_results": {"notes": ["By Löwdin's projections, Sb's p orbital along the axis of Vzz holds 1.03 electrons, and the two across it 1.14 each on average. These counts move charge from anions to cations, so they compare only between sites with like neighbours, and to about 0.03 electron. In our tests an imbalance of under 0.2 electron followed the gradient poorly.", "The gradient at Pd1 and Pd2 is what is left of large parts that cancel. In our repeats of gradients over 0.3 × 10²¹ V/m² that passed our other checks, our DFT code's and VASP's sizes differed by over a quarter at 3 of 36 sites of Pd and 12 of 55 of Pt.", "At Pd1, Pd2 and Zn, a coarser mesh of k-points may change the gradient by up to a quarter, or by 0.04 × 10²¹ V/m² where it is small."]}, "run_times": {"this_property": ["Our DFT code, r²SCAN single point with electric field gradients (9 atoms, 3,456 k-points): 27 s on 16 vCPUs (AMD EPYC).", "Our DFT code, r²SCAN single point with electric field gradients (9 atoms, 1,458 k-points): 46 s on 4 vCPUs (AMD EPYC).", "Our DFT code, r²SCAN single point (9 atoms, 686 k-points): 40 s on 4 vCPUs (AMD EPYC).", "Together these used 13 vCPU-minutes."]}}